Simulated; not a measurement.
{"formula": "Hf2TiIn", "space_group": "P4/mmm", "property": "plasma frequency and Fermi velocity", "method": {"name": "r²SCAN", "program": "The DFT code and BoltzTraP2 26.3.1", "known_error": "In our tests on 28 metals, its plasma frequencies missed the measured ones by 13% in the median and were mostly too high, most of all in the magnets Fe and FeSn, at 1.7 and 2.6 times the measured."}, "notes": ["BoltzTraP2 interpolated the bands from 216 irreducible k-points. The sums over the Fermi surface are at 300 K, without spin–orbit coupling, averaged over magnetic domains. The plasma frequency is Drude's, unscreened. All electrons are taken to have one mean free path λ, which isn't calculated. Correlations that make electrons heavier are left out.", "These are the figures of the magnetic order that is given, and can change much with that order."], "caution": "The crystal's structure or ground state is in some doubt; see the notes after the results.", "structure": {"cell": {"a": 4.379, "c": 4.289}, "sites": [["Hf", "2e", 0, 0.5, 0.5], ["Ti", "1a", 0, 0, 0], ["In", "1c", 0.5, 0.5, 0]], "relaxed_in": "r²SCAN", "starting_structure": "a calculated one from the Alexandria database"}, "values": {"plasma_frequency_eV": 2.57, "rms_fermi_velocity_1e5_m_per_s": 2.68, "resistivity_times_mean_free_path_1e-16_ohm_m2": 22.2, "lowest_plasma_frequency_eV": 2.26, "highest_plasma_frequency_eV": 2.71, "resistivity_times_mean_free_path_along_best_axis_1e-16_ohm_m2": 20.1, "resistivity_times_mean_free_path_along_worst_axis_1e-16_ohm_m2": 27.8}, "ground_state": {"method": "r²SCAN", "program": "dft", "energy_above_hull_meV_per_atom": 21, "magnetic_order": "antiferromagnetic"}, "notes_on_the_results": {"notes": ["The plasma frequency is 2.71 eV in the ab plane and 2.26 along c, with a root mean square of 2.57. On their own k-mesh, these sums have 0.72 states per eV and atom at the Fermi level.", "The resistivity times λ is 20.1 × 10⁻¹⁶ Ω m² in the ab plane and 27.8 along c, with a harmonic mean of 22.2.", "The remaining notes are on the crystal's structure and ground state.", "Only some starts reach its moments, and DFT often gives such a metal moments that the real one lacks, so this one's may not be real.", "In its magnetic order, a distortion strains the crystal by up to 0.3%, which is averaged out in the structure that is given."]}, "run_times": {"this_property": ["r²SCAN single point with band energies, 3 runs (8 atoms, 512 k-points, spin-polarised): from 31 s (bands at 92 k-points) to 52 s (bands at 320 k-points) on 16 vCPUs (AMD EPYC), summing to 1.9 min.", "BoltzTraP2, band interpolation and Boltzmann transport, 2 runs (8 atoms, 14 bands): 7 s (92 irreducible k-points) and 7 s (216 irreducible k-points) on 4 vCPUs (AMD EPYC).", "Together these used 31 vCPU-minutes."]}}